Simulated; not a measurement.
{"property": "adsorption energy", "adsorbate": "SiMe3(OMe)", "adsorbate_name": "methoxytrimethylsilane", "adsorbate_formula": "C4H12OSi", "surface": "bare TiN(100)", "series": ["Adsorption of trimethylsilyl compounds, Me3SiX, on bare TiN(100), changing the group X", "Adsorption of SiMe3(OMe) on the bare (100) faces of cubic nitrides and carbides, changing the compound", "Adsorption of SiMe3(OMe) on the metals, nitrides and oxides that meet in selective deposition, changing the surface"], "definition": "The energy of the slab with one adsorbate, less those of the relaxed clean slab and the free adsorbate, so that a negative one means binding. It has no zero-point, thermal or spin–orbit term.", "method": "Plane-wave PAW DFT, with a dipole correction and Gaussian smearing of 0.2 eV, extrapolated to none. r²SCAN+rVV10 relaxed the slabs at a cutoff of 570 eV with a shifted 2×2 mesh, and their energies are single points with a Γ-centred 3×3 mesh. rev-vdW-DF2 and vdW-DF2 each relaxed the lowest structure and its references again, with no search of its own (so a looser form may be lower in it) and with the slab scaled to its own lattice, at 510 eV (570 for vdW-DF2). The free adsorbate is in a box, at Γ with 0.01 eV of smearing, relaxed from a conformer that the learned potential OrbMol chose. The DFT code's cutoffs are the middle of a smooth edge, and its single points have its search for lower electronic states. The slab's runs have no spin.", "slab": "The slab was cut from the bulk crystal, with 4 atomic layers. The lowest 2 are held at the bulk's places. Its cell has 52 Ti and 52 N, and one adsorbate on one side, which is 0.86 per nm².", "search": "The learned potential PET-MAD with D3 and another learned potential proposed poses from 240 starts and 48 further moves. DFT took a few steps in 10 trials, and went on to relax 5. The search was for the whole molecule, and didn't look for its reactions, whose products may lie much lower. Starts were put in contact, so a barrier may lie between the gas and a structure here.", "known_errors": "Against 5 measured energies of small molecules on RuO₂, IrO₂ and TiN, r²SCAN+rVV10 failed our check. It missed them by 0.47 eV on average (41% of their mean), mostly binding too strongly. The other methods' errors in the energies were 31% in rev-vdW-DF2, 17% in vdW-DF2 and 36% in RPBE. None of those adsorbates had Si. Against the RPA on its own structures, on Cu, Ru, Mo and TiN, r²SCAN+rVV10 bound molecules more strongly by 0.42 eV on average (44%, in 38 cases), and atoms and radicals by 0.45 eV (12%, in 17). rev-vdW-DF2 did so by 21% and 13%. In 70 random cases, two searches that were at least as thorough as this one differed by over 0.05 eV in five (by up to 1.2 eV, or about 50%), and in a sixth only one of them found a minimum with the molecule whole. So a lower structure is missed in a few per cent or more. In 25 cases, 1.3 to 2 times the area moved the energy by 0.02 eV on average (1%), and 0.19 at most. On ten metallic faces two more held layers moved CO's and O's energies by 0.06 eV on average (2%), and by 0.13 at most. ", "adsorption_energy_eV": {"r²SCAN+rVV10": -1.03, "rev-vdW-DF2": -0.84, "vdW-DF2": -0.71}, "agreement": "The 3 functionals agree on the sign. They span 0.32 eV, or 31% of r²SCAN+rVV10's value.", "log10_of_the_desorption_rate_per_s": {"about": "Only an estimate, which takes the binding energy for the barrier. Its prefactor of 1e16 per second is assumed, and could be off by two or three powers of ten. Each 0.1 eV of error in the energy is about another, and r²SCAN+rVV10 mostly binds too strongly, so the true rate is probably higher, and may lie outside the range. A reaction may come first.", "150 °C": {"r²SCAN+rVV10": 4, "range_over_the_functionals": [4, 8]}, "300 °C": {"r²SCAN+rVV10": 7, "range_over_the_functionals": [7, 10]}}, "in_r²SCAN+rVV10": {"geometry": {"about": "A bond here is a distance within 0.4 Å of the sum of two covalent radii, or 0.3 Å with H.", "binding": "Its O is bonded to 1 Ti of the surface.", "bonds_to_the_surface": {"adsorbate O (which had bonds to 1 C and 1 Si) to surface Ti (which had 5 N among its neighbours)": {"ang": [2.38], "bond_index_ICOBI": [0.19]}}, "height_of_its_lowest_O_over_the_outermost_N_and_Ti_ang": 2.38, "its_most_changed_bonds_free_and_adsorbed_ang": {"Si–O": [[1.653, 1.689]], "C–O": [[1.413, 1.435]], "Si–C": [[1.858, 1.87], [1.868, 1.862], [1.868, 1.863]]}, "angles_free_and_adsorbed_deg": {"at its bonded O": [[122.8], [116.8]]}, "largest_move_in_the_slab_but_for_H_ang": {"Ti": 0.09}, "shortest_distance_to_its_periodic_images_ang": 5.83}, "parts_of_the_energy_eV": {"straining_the_slab": 0.07, "straining_the_adsorbate": 0.14, "between_its_periodic_images_without_the_slab": 0.0, "joining_the_two_in_those_shapes": -1.24}, "rVV10's_term_within_the_whole_eV": -0.53, "bader_charges_e": {"net_on_the_adsorbate's_atoms": -0.07, "at_its_closest_bonds_before_and_after": {"adsorbate O (which had bonds to 1 C and 1 Si)": [-1.42, -1.41], "surface Ti (which had 5 N among its neighbours)": [1.84, 1.89]}}, "dipole_of_the_free_adsorbate_debye": 0.98, "work_function_clean_and_covered_eV": [2.78, 2.1], "d_band_centre_of_the_clean_site_from_the_fermi_level_eV": {"Ti": 0.83}, "other_relaxed_structures": [{"binding": "Its H is near enough to the surface's Ti for a long or partial bond.", "closest_bonds": ["adsorbate H (which had bonds to 1 C) to surface Ti (which had 5 N among its neighbours), 2.47 Å"], "energy_from_the_same_zero_eV": -0.67}], "structure": {"about": "In Å, from the slab's nearest atom, with z along the outward normal.", "cell_ang": [[10.77, 0.0, 0.0], [0.0, 10.77, 0.0], [0.0, 0.0, 27.0]], "adsorbate": ["Si -0.44 1.18 3.39", "C -0.53 0.50 5.13", "H -1.08 1.21 5.75", "H 0.44 0.36 5.59", "H -1.07 -0.45 5.16", "C 0.74 2.62 3.37", "H 0.70 3.19 2.44", "H 0.52 3.31 4.19", "H 1.78 2.28 3.50", "C -2.17 1.60 2.84", "H -2.82 1.79 3.70", "H -2.60 0.75 2.30", "H -2.21 2.50 2.22", "C 1.24 -0.82 2.86", "O 0.13 -0.04 2.37", "H 2.18 -0.30 2.67", "H 1.23 -1.77 2.32", "H 1.13 -1.03 3.92"], "nearest_atoms_of_the_slab": ["Ti 0.00 0.00 0.00", "N 0.41 -2.08 0.05", "Ti -2.49 1.66 -0.07", "N -2.90 3.73 0.06", "N -2.08 -0.42 0.06", "N 2.08 0.42 0.05", "Ti 2.49 -1.66 -0.10", "N 1.24 4.56 0.07", "Ti 1.66 2.49 -0.09", "N -0.41 2.08 0.06", "N -4.56 1.24 0.07", "Ti -0.83 4.15 -0.10", "Ti -4.15 -0.83 -0.09", "Ti 0.82 -4.15 -0.09", "N 2.90 -3.73 0.07", "Ti 4.14 0.83 -0.09", "N 4.55 -1.24 0.07", "Ti -4.98 3.31 -0.09", "Ti -1.66 -2.49 -0.09", "N 3.73 2.90 0.07"]}}, "as_the_other_functionals_relaxed_it": {"rev-vdW-DF2": {"lattice_longer_by_percent": 0.1, "bond_from_its_O_to_Ti_ang": 2.4}, "vdW-DF2": {"lattice_longer_by_percent": 2.5, "bond_from_its_O_to_Ti_ang": 2.55}}, "orbital_levels_from_the_vacuum_eV": {"about": "An empty level within 1.2 eV of the vacuum is left out.", "r²SCAN+rVV10": {"free_adsorbate": {"highest_filled": -6.44}}}, "runs_below": "They are those on the slab with its adsorbate, and any that ran out of memory. The references' had like inputs, and are left out with their warnings. The first steps were stopped after six on purpose, which the DFT code can call a failure.", "run_times": ["relaxations with a learned potential, and not DFT (122 atoms): 23 s on one shared H100.", "search for poses with the learned potential PET-MAD-S 1.6.0 and D3 (122 atoms): 1,239 s on 16 vCPUs (AMD EPYC).", "r²SCAN+rVV10 first steps from several poses in the DFT code, 3 runs (122 atoms): 708 to 1,270 s each on 8 vCPUs (AMD EPYC).", "r²SCAN+rVV10 relaxation, 5 runs (122 atoms): 110 to 797 s each on 8 vCPUs (AMD EPYC).", "r²SCAN+rVV10 single point, 2 runs (122 atoms): 305 to 570 s each on 16 vCPUs (Intel Xeon).", "run in the DFT code that needed more memory: 362 s on 8 vCPUs (AMD EPYC).", "rev-vdW-DF2 relaxation (122 atoms): 224 s on 8 vCPUs (AMD EPYC).", "rev-vdW-DF2 single point (122 atoms): 80 s on 16 vCPUs (AMD EPYC).", "vdW-DF2 relaxation (122 atoms): 531 s on 8 vCPUs (AMD EPYC).", "vdW-DF2 single point (122 atoms): 94 s on 16 vCPUs (AMD EPYC)."]}